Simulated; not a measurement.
{"formula": "Sr3Cr2O7", "space_group": "Cmce", "property": "electric field gradients and quadrupole couplings", "method": {"name": "r²SCAN+U (U = 1 eV on Cr)", "program": "dft", "known_error": "In our tests on 74 crystals, none a known magnet or with a U, 83 quadrupole couplings lay typically 10% from the measured ones, but small ones can be far off, and in four salts with nearly degenerate d orbitals Fe's Mössbauer splittings were mostly 1.6 to 3 times too large."}, "notes": ["The gradients are for atoms at rest. Vzz is the tensor's principal value of largest size. A coupling is the size of eQVzz/h, for the isotope's tabulated quadrupole moment Q (Stone, IAEA, INDC(NDS)-0833, 2021). A site's number counts its element's sites in the structure's order.", "The gradients are those of the magnetic state, whose order, uneven filling of the orbitals or slight distortion can give a site a gradient or an asymmetry that the structure's symmetry forbids. Where it makes a site's atoms differ, the largest is given. An NQR line leaves out the hyperfine field of that order, which would split it.", "The remaining notes are on the crystal's structure and ground state.", "r²SCAN+U can choose the wrong magnetic order, or give one to a crystal that really has none.", "With a U, an order of the d orbitals can distort a crystal far more than it really does."], "caution": "The crystal's structure or ground state is in some doubt; see the notes after the results.", "values": {"sites": {"Sr1": {"Vzz_1e21_V_per_m2": 0.112, "asymmetry": 0.14, "isotope": "87Sr", "quadrupole_coupling_size_MHz": 0.825, "highest_NQR_line_MHz": 0.137}, "Sr2": {"Vzz_1e21_V_per_m2": -3.52, "asymmetry": 0.02, "isotope": "87Sr", "quadrupole_coupling_size_MHz": 26.0, "highest_NQR_line_MHz": 4.33}, "Cr": {"Vzz_1e21_V_per_m2": -6.35, "asymmetry": 0.18, "isotope": "53Cr", "quadrupole_coupling_size_MHz": 23.0, "highest_NQR_line_MHz": 11.6}, "O1": {"Vzz_1e21_V_per_m2": 6.04, "asymmetry": 0.53, "Vzz_axis": "along a (towards a neighbouring Cr)", "isotope": "17O", "quadrupole_coupling_size_MHz": 3.74, "highest_NQR_line_MHz": 1.07}, "O2": {"Vzz_1e21_V_per_m2": 3.81, "asymmetry": 0.57, "Vzz_axis": "along a (towards a neighbouring Cr)", "isotope": "17O", "quadrupole_coupling_size_MHz": 2.36, "highest_NQR_line_MHz": 0.67}, "O3": {"Vzz_1e21_V_per_m2": 7.11, "asymmetry": 0.57, "Vzz_axis": "towards a neighbouring Cr", "isotope": "17O", "quadrupole_coupling_size_MHz": 4.4, "highest_NQR_line_MHz": 1.25}}}, "structure": {"cell": {"a": 19.941, "b": 5.431, "c": 5.431}, "sites": [["Sr", "4a", 0, 0, 0], ["Sr", "8d", 0.1824, 0, 0], ["Cr", "8d", 0.4036, 0, 0], ["O", "4b", 0.5, 0, 0], ["O", "8d", 0.3083, 0, 0], ["O", "16g", 0.0952, 0.2441, 0.2558]], "relaxed_in": "r²SCAN+U (U = 1 eV on Cr)", "starting_structure": "a calculated one, made by putting other elements into a structure from the Materials Project or the Crystallography Open Database and relaxing it with the learned potential PET-OMat"}, "ground_state": {"method": "r²SCAN+U", "program": "dft", "energy_above_hull_meV_per_atom": null, "magnetic_order": "antiferromagnetic"}, "notes_on_the_results": {"notes": ["By Löwdin's projections, O1's p orbital along the axis of Vzz holds 1.56 electrons, and the two across it 1.69 each on average; O2's p orbital along the axis of Vzz holds 1.58 electrons, and the two across it 1.68 each on average; O3's p orbital along the axis of Vzz holds 1.55 electrons, and the two across it 1.70 each on average. These counts move charge from anions to cations, so they compare only between sites with like neighbours, and to about 0.03 electron. In our tests an imbalance of under 0.2 electron followed the gradient poorly.", "The remaining notes are on the crystal's structure and ground state.", "The crystal's structure is within 0.1 Å of space group I4/mmm.", "The starting structure has space group I4/mmm with 12 atoms in the primitive cell.", "The pattern of the opposed spins is in doubt.", "The electrons with a U may settle in several states, and this is the lowest that a search found in this cell.", "In our tests on oxides of tetravalent or pentavalent Cr, so narrow a gap in r²SCAN with a U was typically a quarter of HSE06's. So it may be several times too narrow, though the only one that we could set against measurement was too wide.", "The search for the ground state also went on from the structure and moments of another calculation of this crystal, which had ended lower than its usual starts, and whose times aren't counted here. That calculation began from its own structure, in space group Cmce, which may have been a measured one."]}, "run_times": {"this_property": ["r²SCAN+U single point with electric field gradients (24 atoms, 189 k-points, spin-polarised): 49 s on 16 vCPUs (Intel Xeon).", "r²SCAN+U single point (24 atoms, 189 k-points, spin-polarised): 63 s on 16 vCPUs (Intel Xeon).", "Together these used 30 vCPU-minutes."]}}